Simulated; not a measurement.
{"material": "amorphous Be₀.₆Nd₀.₄O₁.₂ on InP", "family": "amorphous insulators on silicon, germanium and other cubic channels", "design": {"channel": "InP", "host": "Be", "guest": "Nd", "share": 0.4, "nitrogen": 0}, "what": "one periodic stack of amorphous Be₀.₆Nd₀.₄O₁.₂ and InP(001), with two interfaces", "formula": "Be45In48Nd30O102P40", "method": "A stack is periodic, with two abrupt interfaces on InP(001), and has no native oxide, interlayer, hydrogen or fixed charge. Both of the channel's faces end in In. The insulator has just enough extra anions to take the electrons of the faces' cut bonds. The insulator was melted and quenched between the faces by the learned potential PET-MAD, with every mass set to 25 u, under restraints that keep the channel whole, its back bonds free of anions, the anions apart and the film unpolarised. Then r²SCAN relaxed it for up to about eight steps at one k-point, with the channel's inner planes held, and lined up the two sides by the potentials at their atoms. The insulator's edges are medians over 6 cells of the glass alone, which PET-MAD quenched and r²SCAN relaxed. They are from PBE0 with 1/ε∞ of exact exchange, in one snapshot of PET-MAD's zero-point and 300 K vibrations. The channel's edges are HSE06's at r²SCAN's lattice, with the valence edge raised as spin–orbit coupling raises r²SCAN's. The code is our DFT code, but for the channel's lattice and spin–orbit shift and the glass's ε∞, which are VASP's.", "check_against_measurements": {"summary": "This method failed its check, against internal photoemission from one group on 12 channels and photoemission from seven groups on silicon. Between channels, a change in the insulator's conduction edge over the channel's valence edge was 0.68 eV off (root mean square), where 0.5 was allowed and predicting no change gives 0.70. A change of insulator was 0.69 eV off for electrons, against 0.64, and 0.87 for holes, against 0.92. Without silica, both were about twice as far off as predicting no change. Against internal photoemission, the conduction edges of insulators other than silica lay 0.5 eV too low on silicon, on average, and 0.5 eV too high on germanium. Barriers for holes were 0.7 eV too high on average, and Al₂O₃'s and HfO₂'s on silicon 0.9 to 2.3 eV too high. Nine of the alloy channels weren't compared, SiGe among them. The channel's gap, which the barrier for electrons subtracts, is unchecked, as are the density, the permittivity and the bonds.", "properties": {}}, "known_limit": "Where our DFT code holds a lanthanide's 4f shell in the core, it uses pslibrary's PAW files with an added f projector. That projector was set by agreement with VASP, so a repeat in VASP isn't wholly independent.", "caveats": ["The potential feels no long-range field, and it sets where the ions near the interface end up, and so the interface's dipole. Melting eight pairs again in r²SCAN moved their mean barriers by up to 0.7 eV, and the standard errors leave that out.", "A stack has a gap if r²SCAN gives it over 0.3 eV at its one k-point. The others are averaged in, and the mean is unsound if they are the majority.", "The learned potential treated Nd as La. DFT has Nd with its 4f shell in the core, so the edges leave out any 4f levels.", "By our own rule, a cell is partly crystallised if its cations' strongest Bragg peak is over half a perfect crystal's. Glassy ones have 0.15 to 0.4 of it, and some lie between.", "The hybrid's gaps of these glasses can miss those of real films by about 2 eV either way. Silica's is 9.9 eV against a measured 8.9 (Afanas'ev and Stesmans, 2000)."], "this_stack": {"electron_barrier_ev": 2.813, "hole_barrier_ev": 1.872, "r2scan_gap_at_one_k_point_ev": 1.767}, "mean_of_all_stacks": {"electron_barrier_ev": 2.689, "hole_barrier_ev": 1.997, "percent_with_a_gap": 100.0}, "partly_crystallised": false, "strongest_bragg_peak_of_the_cations": 0.097, "mean_atom_of_the_channel_faces": {"bonds_to_insulator_anions": 2.25, "bonds_to_insulator_cations": 0.188, "bonds_along_the_face": 0.0, "share_with_under_four_bonds": 0.0}, "largest_force_left_ev_angstrom": 0.478, "quench_ps": 13.8, "structure_from_learned_potential": {"lattice_angstrom": [[11.81, 0.0, 0.0], [0.0, 11.81, 0.0], [0.0, 0.0, 32.664]], "sites_fractional": [["In", 0.0365, 0.0224, 0.4426], ["In", 0.2691, 0.2541, 0.4631], ["In", 0.014, 0.5491, 0.4513], ["In", 0.2498, 0.7514, 0.4476], ["In", 0.4742, 0.9634, 0.4472], ["In", 0.8005, 0.3167, 0.4567], ["In", 0.5004, 0.5073, 0.4503], ["In", 0.7276, 0.7366, 0.4604], ["P", 0.13, 0.3844, 0.4158], ["P", 0.38, 0.1306, 0.4101], ["P", 0.1348, 0.8779, 0.4004], ["P", 0.3744, 0.6252, 0.4047], ["P", 0.6364, 0.3811, 0.4104], ["P", 0.8813, 0.1444, 0.4108], ["P", 0.6303, 0.8707, 0.4076], ["P", 0.8684, 0.6426, 0.4069], ["In", 0.0089, 0.2603, 0.3635], ["In", 0.2595, 0.0103, 0.3602], ["In", 0.0001, 0.754, 0.3602], ["In", 0.2471, 0.497, 0.3625], ["In", 0.5062, 0.2518, 0.3635], ["In", 0.7545, 0.0078, 0.3641], ["In", 0.5031, 0.7516, 0.3609], ["In", 0.7548, 0.5061, 0.3617], ["P", 0.125, 0.125, 0.3164], ["P", 0.375, 0.375, 0.3164], ["P", 0.125, 0.625, 0.3164], ["P", 0.375, 0.875, 0.3164], ["P", 0.625, 0.125, 0.3164], ["P", 0.875, 0.375, 0.3164], ["P", 0.625, 0.625, 0.3164], ["P", 0.875, 0.875, 0.3164], ["In", 0.0, 0.0, 0.2712], ["In", 0.25, 0.25, 0.2712], ["In", 0.0, 0.5, 0.2712], ["In", 0.25, 0.75, 0.2712], ["In", 0.5, 0.0, 0.2712], ["In", 0.75, 0.25, 0.2712], ["In", 0.5, 0.5, 0.2712], ["In", 0.75, 0.75, 0.2712], ["P", 0.125, 0.375, 0.226], ["P", 0.375, 0.125, 0.226], ["P", 0.125, 0.875, 0.226], ["P", 0.375, 0.625, 0.226], ["P", 0.625, 0.375, 0.226], ["P", 0.875, 0.125, 0.226], ["P", 0.625, 0.875, 0.226], ["P", 0.875, 0.625, 0.226], ["In", 0.0, 0.25, 0.1808], ["In", 0.25, 0.0, 0.1808], ["In", 0.0, 0.75, 0.1808], ["In", 0.25, 0.5, 0.1808], ["In", 0.5, 0.25, 0.1808], ["In", 0.75, 0.0, 0.1808], ["In", 0.5, 0.75, 0.1808], ["In", 0.75, 0.5, 0.1808], ["P", 0.125, 0.125, 0.1356], ["P", 0.375, 0.375, 0.1356], ["P", 0.125, 0.625, 0.1356], ["P", 0.375, 0.875, 0.1356], ["P", 0.625, 0.125, 0.1356], ["P", 0.875, 0.375, 0.1356], ["P", 0.625, 0.625, 0.1356], ["P", 0.875, 0.875, 0.1356], ["In", 0.0035, 0.9987, 0.0905], ["In", 0.2553, 0.2406, 0.0899], ["In", 0.9999, 0.5006, 0.0893], ["In", 0.2536, 0.747, 0.0904], ["In", 0.4987, 0.0002, 0.09], ["In", 0.7525, 0.2475, 0.0907], ["In", 0.5021, 0.5003, 0.0914], ["In", 0.754, 0.7458, 0.09], ["P", 0.1289, 0.3708, 0.0464], ["P", 0.3653, 0.1052, 0.0423], ["P", 0.1304, 0.8726, 0.0453], ["P", 0.3802, 0.6214, 0.0439], ["P", 0.6296, 0.3782, 0.0463], ["P", 0.876, 0.1209, 0.0446], ["P", 0.6238, 0.8682, 0.0463], ["P", 0.8758, 0.6251, 0.0412], ["In", 0.9912, 0.261, 0.0025], ["In", 0.2593, 0.9383, 0.9865], ["In", 0.0045, 0.7574, 0.9971], ["In", 0.2681, 0.4796, 0.0022], ["In", 0.4859, 0.2546, 0.0116], ["In", 0.7568, 0.983, 0.0033], ["In", 0.5049, 0.7432, 0.9986], ["In", 0.7574, 0.4871, 0.9969], ["Be", 0.9493, 0.2277, 0.8184], ["O", 0.7056, 0.5164, 0.5466], ["O", 0.2876, 0.9619, 0.6092], ["Nd", 0.563, 0.6619, 0.5482], ["O", 0.1007, 0.54, 0.83], ["O", 0.4816, 0.0687, 0.9102], ["O", 0.5599, 0.1576, 0.6882], ["O", 0.6251, 0.7755, 0.6215], ["O", 0.1966, 0.53, 0.9492], ["O", 0.1243, 0.8301, 0.9513], ["O", 0.041, 0.1917, 0.9478], ["O", 0.8948, 0.4491, 0.4899], ["Be", 0.2267, 0.9692, 0.8459], ["Nd", 0.6566, 0.0194, 0.6317], ["O", 0.0438, 0.3073, 0.7048], ["O", 0.1897, 0.5403, 0.7434], ["O", 0.4713, 0.12, 0.5984], ["O", 0.6177, 0.7023, 0.7737], ["Nd", 0.3916, 0.7351, 0.8047], ["O", 0.8859, 0.8548, 0.5645], ["Be", 0.3341, 0.4657, 0.515], ["Be", 0.6302, 0.5405, 0.6421], ["O", 0.8879, 0.5323, 0.8573], ["O", 0.9159, 0.0698, 0.5966], ["O", 0.8822, 0.0072, 0.7402], ["Nd", 0.5856, 0.2039, 0.5344], ["Be", 0.8401, 0.1543, 0.8664], ["O", 0.4508, 0.4256, 0.9014], ["O", 0.2372, 0.0206, 0.8012], ["Nd", 0.0674, 0.816, 0.5346], ["Be", 0.3825, 0.4407, 0.8021], ["Be", 0.1387, 0.6487, 0.7592], ["O", 0.3925, 0.3889, 0.4823], ["O", 0.4049, 0.862, 0.969], ["Be", 0.8239, 0.5507, 0.527], ["Be", 0.0535, 0.7897, 0.7854], ["Nd", 0.9493, 0.0714, 0.6683], ["O", 0.1471, 0.1244, 0.4753], ["Be", 0.7422, 0.0005, 0.9135], ["Be", 0.0059, 0.961, 0.7456], ["O", 0.4004, 0.5355, 0.7162], ["Be", 0.2669, 0.7669, 0.8844], ["Nd", 0.0844, 0.392, 0.7732], ["O", 0.0321, 0.7081, 0.7413], ["Nd", 0.6807, 0.52, 0.7469], ["Be", 0.838, 0.4694, 0.8152], ["Be", 0.279, 0.3063, 0.5585], ["O", 0.6229, 0.601, 0.6829], ["O", 0.1806, 0.7295, 0.7944], ["O", 0.7219, 0.9057, 0.7814], ["O", 0.7262, 0.522, 0.9343], ["O", 0.8755, 0.3699, 0.9768], ["O", 0.2448, 0.0573, 0.9395], ["Nd", 0.0217, 0.9913, 0.9304], ["Nd", 0.565, 0.0048, 0.7482], ["Nd", 0.502, 0.8564, 0.9044], ["O", 0.9236, 0.5352, 0.5658], ["Be", 0.0138, 0.5072, 0.8619], ["O", 0.8569, 0.5577, 0.7072], ["O", 0.3938, 0.5681, 0.5335], ["Be", 0.0617, 0.7493, 0.9143], ["O", 0.2788, 0.1982, 0.5313], ["O", 0.8494, 0.1243, 0.8134], ["O", 0.7081, 0.1484, 0.7513], ["O", 0.314, 0.3373, 0.6031], ["O", 0.9307, 0.6432, 0.6275], ["Nd", 0.0277, 0.3744, 0.5439], ["O", 0.8432, 0.9158, 0.6455], ["O", 0.3825, 0.3661, 0.9777], ["O", 0.1496, 0.7074, 0.8796], ["O", 0.7042, 0.8882, 0.8963], ["Be", 0.1442, 0.1189, 0.5243], ["Nd", 0.8698, 0.3732, 0.6749], ["O", 0.2257, 0.4166, 0.5376], ["O", 0.0343, 0.1823, 0.5427], ["O", 0.517, 0.8724, 0.561], ["Be", 0.8514, 0.5558, 0.605], ["O", 0.68, 0.0573, 0.9508], ["O", 0.0755, 0.9508, 0.7071], ["O", 0.399, 0.7439, 0.613], ["Nd", 0.3594, 0.9919, 0.5417], ["O", 0.0597, 0.894, 0.613], ["Nd", 0.795, 0.7239, 0.9228], ["O", 0.6345, 0.851, 0.7088], ["Be", 0.817, 0.896, 0.7487], ["O", 0.6797, 0.0406, 0.5617], ["O", 0.337, 0.1161, 0.6677], ["Be", 0.0176, 0.1671, 0.5921], ["O", 0.3061, 0.8792, 0.8636], ["Be", 0.3451, 0.091, 0.9145], ["O", 0.9679, 0.93, 0.49], ["O", 0.8515, 0.0453, 0.8936], ["Nd", 0.5724, 0.5548, 0.8768], ["Be", 0.3902, 0.0437, 0.6309], ["O", 0.697, 0.4553, 0.8227], ["O", 0.5927, 0.7148, 0.9445], ["O", 0.8223, 0.77, 0.7367], ["O", 0.4581, 0.3717, 0.7724], ["O", 0.6992, 0.3481, 0.7116], ["O", 0.9029, 0.3516, 0.8018], ["Be", 0.9013, 0.6458, 0.7427], ["O", 0.9818, 0.7331, 0.8213], ["Nd", 0.7757, 0.7341, 0.6644], ["O", 0.8353, 0.6812, 0.5121], ["O", 0.2692, 0.3798, 0.8174], ["O", 0.1116, 0.028, 0.8618], ["Nd", 0.843, 0.3732, 0.9063], ["Be", 0.8754, 0.6476, 0.825], ["O", 0.9571, 0.8252, 0.8975], ["O", 0.2776, 0.8213, 0.6747], ["Nd", 0.2675, 0.9671, 0.7239], ["Be", 0.6561, 0.7357, 0.8187], ["Be", 0.4594, 0.3508, 0.939], ["Nd", 0.3331, 0.1999, 0.7998], ["Be", 0.4197, 0.1752, 0.7012], ["Be", 0.4599, 0.1301, 0.8682], ["O", 0.1244, 0.6574, 0.5849], ["O", 0.0368, 0.9288, 0.7888], ["O", 0.6377, 0.3153, 0.5867], ["Be", 0.1018, 0.6769, 0.8341], ["O", 0.9528, 0.2326, 0.8679], ["Be", 0.5095, 0.8302, 0.6071], ["Be", 0.34, 0.8582, 0.6331], ["Nd", 0.1334, 0.2305, 0.8897], ["O", 0.5352, 0.0269, 0.5025], ["O", 0.7025, 0.8516, 0.5145], ["O", 0.1192, 0.6696, 0.481], ["O", 0.0042, 0.3024, 0.6108], ["O", 0.1185, 0.1149, 0.6206], ["Be", 0.6858, 0.7919, 0.7495], ["O", 0.7681, 0.7168, 0.8421], ["O", 0.0512, 0.4439, 0.9014], ["Be", 0.1053, 0.0548, 0.8118], ["Be", 0.5774, 0.1311, 0.937], ["O", 0.8586, 0.5764, 0.7835], ["Be", 0.4174, 0.4074, 0.7283], ["Nd", 0.4952, 0.2987, 0.6346], ["O", 0.8734, 0.8732, 0.9747], ["Nd", 0.8702, 0.901, 0.8397], ["O", 0.7609, 0.2211, 0.5068], ["O", 0.5441, 0.2505, 0.9498], ["O", 0.3989, 0.11, 0.7429], ["Be", 0.2717, 0.5483, 0.7064], ["Nd", 0.0994, 0.7475, 0.6633], ["O", 0.7323, 0.2329, 0.8748], ["Be", 0.6647, 0.4463, 0.5849], ["O", 0.4165, 0.8532, 0.7475], ["Nd", 0.8593, 0.0551, 0.529], ["Nd", 0.272, 0.5177, 0.8801], ["Nd", 0.1904, 0.2681, 0.6562], ["O", 0.1564, 0.9955, 0.5471], ["Nd", 0.3023, 0.5649, 0.5984], ["Be", 0.8155, 0.0942, 0.7688], ["O", 0.3319, 0.1668, 0.875], ["Be", 0.8074, 0.7953, 0.5344], ["O", 0.4192, 0.5473, 0.8247], ["O", 0.2238, 0.5791, 0.6641], ["O", 0.7513, 0.4986, 0.6253], ["O", 0.5906, 0.6361, 0.4782], ["Nd", 0.4739, 0.7335, 0.6884], ["Be", 0.9253, 0.9227, 0.6043], ["Be", 0.0735, 0.5376, 0.9359], ["O", 0.5517, 0.7474, 0.8464], ["O", 0.4689, 0.9271, 0.644], ["O", 0.3679, 0.686, 0.8906], ["O", 0.3791, 0.3116, 0.6986], ["O", 0.3443, 0.873, 0.4794], ["Be", 0.1539, 0.993, 0.6003], ["O", 0.9976, 0.6447, 0.9427], ["O", 0.7811, 0.1718, 0.6713], ["Be", 0.0063, 0.6172, 0.5904], ["O", 0.5432, 0.5072, 0.6096], ["Be", 0.6861, 0.2112, 0.7051], ["Be", 0.6112, 0.9404, 0.5348], ["O", 0.0787, 0.19, 0.8025], ["O", 0.5125, 0.1361, 0.8264], ["Nd", 0.6658, 0.2635, 0.8112]]}, "structure_after_r2scan": {"lattice_angstrom": [[11.81, 0.0, 0.0], [0.0, 11.81, 0.0], [0.0, 0.0, 32.664]], "sites_fractional": [["In", 0.025, 0.0193, 0.4435], ["In", 0.2647, 0.2455, 0.4662], ["In", 0.0037, 0.5422, 0.4527], ["In", 0.2365, 0.7471, 0.4499], ["In", 0.4608, 0.9549, 0.4479], ["In", 0.7866, 0.3059, 0.4582], ["In", 0.4886, 0.502, 0.4497], ["In", 0.7154, 0.7224, 0.4627], ["P", 0.1259, 0.3802, 0.4171], ["P", 0.3751, 0.1277, 0.4108], ["P", 0.1269, 0.8762, 0.4013], ["P", 0.367, 0.6279, 0.4055], ["P", 0.6291, 0.3791, 0.4102], ["P", 0.8754, 0.1447, 0.4104], ["P", 0.6249, 0.8664, 0.4099], ["P", 0.8617, 0.6396, 0.4079], ["In", 0.0069, 0.2592, 0.3641], ["In", 0.2551, 0.0066, 0.3611], ["In", 0.9958, 0.7499, 0.3607], ["In", 0.2438, 0.4941, 0.3636], ["In", 0.503, 0.2483, 0.3638], ["In", 0.7507, 0.0043, 0.3651], ["In", 0.5009, 0.7498, 0.3615], ["In", 0.7516, 0.5023, 0.3621], ["P", 0.125, 0.125, 0.3164], ["P", 0.375, 0.375, 0.3164], ["P", 0.125, 0.625, 0.3164], ["P", 0.375, 0.875, 0.3164], ["P", 0.625, 0.125, 0.3164], ["P", 0.875, 0.375, 0.3164], ["P", 0.625, 0.625, 0.3164], ["P", 0.875, 0.875, 0.3164], ["In", 0.0, 0.0, 0.2712], ["In", 0.25, 0.25, 0.2712], ["In", 0.0, 0.5, 0.2712], ["In", 0.25, 0.75, 0.2712], ["In", 0.5, 0.0, 0.2712], ["In", 0.75, 0.25, 0.2712], ["In", 0.5, 0.5, 0.2712], ["In", 0.75, 0.75, 0.2712], ["P", 0.125, 0.375, 0.226], ["P", 0.375, 0.125, 0.226], ["P", 0.125, 0.875, 0.226], ["P", 0.375, 0.625, 0.226], ["P", 0.625, 0.375, 0.226], ["P", 0.875, 0.125, 0.226], ["P", 0.625, 0.875, 0.226], ["P", 0.875, 0.625, 0.226], ["In", 0.0, 0.25, 0.1808], ["In", 0.25, 0.0, 0.1808], ["In", 0.0, 0.75, 0.1808], ["In", 0.25, 0.5, 0.1808], ["In", 0.5, 0.25, 0.1808], ["In", 0.75, 0.0, 0.1808], ["In", 0.5, 0.75, 0.1808], ["In", 0.75, 0.5, 0.1808], ["P", 0.125, 0.125, 0.1356], ["P", 0.375, 0.375, 0.1356], ["P", 0.125, 0.625, 0.1356], ["P", 0.375, 0.875, 0.1356], ["P", 0.625, 0.125, 0.1356], ["P", 0.875, 0.375, 0.1356], ["P", 0.625, 0.625, 0.1356], ["P", 0.875, 0.875, 0.1356], ["In", 0.002, 0.0003, 0.0892], ["In", 0.2534, 0.2414, 0.089], ["In", 0.998, 0.5004, 0.0885], ["In", 0.252, 0.7484, 0.09], ["In", 0.4965, 0.0015, 0.0894], ["In", 0.7532, 0.2472, 0.0897], ["In", 0.5024, 0.4993, 0.0902], ["In", 0.7532, 0.746, 0.0892], ["P", 0.121, 0.3668, 0.0452], ["P", 0.3586, 0.101, 0.0416], ["P", 0.1241, 0.8683, 0.0441], ["P", 0.3768, 0.6214, 0.0433], ["P", 0.6289, 0.3753, 0.0442], ["P", 0.8751, 0.1217, 0.0418], ["P", 0.6217, 0.8685, 0.0454], ["P", 0.8709, 0.6218, 0.0394], ["In", 0.99, 0.2589, 0.9962], ["In", 0.2506, 0.9293, 0.9846], ["In", 0.9939, 0.7568, 0.9942], ["In", 0.2583, 0.4814, 0.0024], ["In", 0.4804, 0.251, 0.0116], ["In", 0.7533, 0.9824, 0.0008], ["In", 0.5007, 0.7451, 0.9979], ["In", 0.7554, 0.4832, 0.993], ["Be", 0.9395, 0.2203, 0.816], ["O", 0.7075, 0.5394, 0.5581], ["O", 0.2673, 0.9489, 0.6087], ["Nd", 0.5397, 0.6587, 0.5504], ["O", 0.0895, 0.5417, 0.8275], ["O", 0.4729, 0.062, 0.906], ["O", 0.5493, 0.1447, 0.6849], ["O", 0.603, 0.7779, 0.6223], ["O", 0.1774, 0.5239, 0.9501], ["O", 0.1125, 0.825, 0.9488], ["O", 0.0415, 0.184, 0.9431], ["O", 0.8818, 0.441, 0.4914], ["Be", 0.2228, 0.9641, 0.8436], ["Nd", 0.6297, 0.9926, 0.6328], ["O", 0.0387, 0.3091, 0.7043], ["O", 0.1704, 0.538, 0.7425], ["O", 0.4535, 0.1043, 0.5988], ["O", 0.603, 0.6961, 0.7736], ["Nd", 0.3783, 0.7322, 0.8054], ["O", 0.8637, 0.8555, 0.5637], ["Be", 0.3163, 0.465, 0.5146], ["Be", 0.61, 0.528, 0.6453], ["O", 0.8766, 0.5253, 0.8538], ["O", 0.8997, 0.0616, 0.5968], ["O", 0.866, 0.0008, 0.7377], ["Nd", 0.5641, 0.1809, 0.5358], ["Be", 0.8314, 0.1505, 0.8663], ["O", 0.4195, 0.4242, 0.9038], ["O", 0.2277, 0.0121, 0.7984], ["Nd", 0.0393, 0.8057, 0.5359], ["Be", 0.3384, 0.4364, 0.8042], ["Be", 0.1242, 0.6499, 0.7571], ["O", 0.3743, 0.3939, 0.4805], ["O", 0.4009, 0.8607, 0.9673], ["Be", 0.8242, 0.5459, 0.528], ["Be", 0.0408, 0.7935, 0.7836], ["Nd", 0.9299, 0.0648, 0.6675], ["O", 0.1413, 0.1163, 0.4779], ["Be", 0.7341, 0.9958, 0.9118], ["Be", 0.9935, 0.9759, 0.7464], ["O", 0.3739, 0.5339, 0.7086], ["Be", 0.2613, 0.7629, 0.8847], ["Nd", 0.0741, 0.3848, 0.772], ["O", 0.0208, 0.7144, 0.7376], ["Nd", 0.6846, 0.5216, 0.7451], ["Be", 0.8302, 0.4623, 0.8109], ["Be", 0.2766, 0.299, 0.558], ["O", 0.6063, 0.5992, 0.6839], ["O", 0.1677, 0.7319, 0.7921], ["O", 0.708, 0.9035, 0.7791], ["O", 0.7142, 0.5215, 0.9304], ["O", 0.8754, 0.3714, 0.9703], ["O", 0.2376, 0.0416, 0.9366], ["Nd", 0.0206, 0.9877, 0.9246], ["Nd", 0.5499, 0.0032, 0.7451], ["Nd", 0.4939, 0.8561, 0.9032], ["O", 0.9114, 0.5112, 0.5662], ["Be", 0.0032, 0.5046, 0.8586], ["O", 0.8505, 0.5609, 0.7034], ["O", 0.3711, 0.5678, 0.5347], ["Be", 0.0498, 0.7455, 0.9117], ["O", 0.3045, 0.1953, 0.5308], ["O", 0.8363, 0.1188, 0.8112], ["O", 0.692, 0.1403, 0.75], ["O", 0.2982, 0.3319, 0.6036], ["O", 0.8858, 0.6464, 0.6194], ["Nd", 0.0182, 0.3625, 0.5448], ["O", 0.8215, 0.9097, 0.6461], ["O", 0.3759, 0.3671, 0.9812], ["O", 0.143, 0.7057, 0.8775], ["O", 0.6925, 0.8853, 0.8934], ["Be", 0.1097, 0.0943, 0.5234], ["Nd", 0.8595, 0.3699, 0.6729], ["O", 0.2116, 0.4042, 0.5371], ["O", 0.0145, 0.1701, 0.5419], ["O", 0.4859, 0.859, 0.5625], ["Be", 0.8015, 0.545, 0.5959], ["O", 0.6693, 0.0533, 0.9485], ["O", 0.0704, 0.9903, 0.7106], ["O", 0.3761, 0.7282, 0.6163], ["Nd", 0.3376, 0.986, 0.5419], ["O", 0.0388, 0.8822, 0.6134], ["Nd", 0.7877, 0.7215, 0.9187], ["O", 0.6172, 0.8496, 0.7077], ["Be", 0.802, 0.8895, 0.7458], ["O", 0.6587, 0.022, 0.5635], ["O", 0.3179, 0.1063, 0.6671], ["Be", 0.0014, 0.1572, 0.5924], ["O", 0.3039, 0.8714, 0.861], ["Be", 0.3341, 0.0802, 0.9109], ["O", 0.9506, 0.933, 0.4911], ["O", 0.8446, 0.0387, 0.8916], ["Nd", 0.5357, 0.5676, 0.8886], ["Be", 0.3684, 0.0306, 0.631], ["O", 0.6927, 0.4443, 0.8136], ["O", 0.5802, 0.7091, 0.9416], ["O", 0.8045, 0.7631, 0.7345], ["O", 0.3929, 0.3697, 0.7692], ["O", 0.689, 0.3458, 0.7149], ["O", 0.8975, 0.3451, 0.7988], ["Be", 0.8927, 0.6471, 0.7395], ["O", 0.9695, 0.7327, 0.8187], ["Nd", 0.7559, 0.7259, 0.6638], ["O", 0.8384, 0.6768, 0.5131], ["O", 0.2374, 0.3634, 0.8259], ["O", 0.1074, 0.022, 0.8603], ["Nd", 0.8334, 0.3751, 0.9012], ["Be", 0.8655, 0.6439, 0.8222], ["O", 0.947, 0.8209, 0.8939], ["O", 0.2476, 0.8096, 0.6756], ["Nd", 0.2569, 0.9622, 0.7227], ["Be", 0.641, 0.7214, 0.8191], ["Be", 0.4385, 0.346, 0.9401], ["Nd", 0.3208, 0.1949, 0.7985], ["Be", 0.4021, 0.1694, 0.6993], ["Be", 0.4491, 0.128, 0.8649], ["O", 0.0978, 0.6453, 0.587], ["O", 0.0193, 0.931, 0.7888], ["O", 0.6069, 0.3174, 0.5808], ["Be", 0.0916, 0.6777, 0.8316], ["O", 0.9414, 0.2293, 0.8654], ["Be", 0.4806, 0.819, 0.6088], ["Be", 0.313, 0.845, 0.635], ["Nd", 0.1243, 0.2306, 0.882], ["O", 0.5165, 0.0083, 0.5046], ["O", 0.6735, 0.8226, 0.5192], ["O", 0.1036, 0.6682, 0.4829], ["O", 0.9936, 0.292, 0.6108], ["O", 0.1004, 0.1031, 0.6205], ["Be", 0.6676, 0.7896, 0.7494], ["O", 0.7582, 0.7124, 0.8406], ["O", 0.0422, 0.4412, 0.898], ["Be", 0.096, 0.0463, 0.81], ["Be", 0.5647, 0.1257, 0.9348], ["O", 0.8556, 0.5729, 0.7803], ["Be", 0.3862, 0.4064, 0.7238], ["Nd", 0.4767, 0.2814, 0.6317], ["O", 0.8618, 0.8688, 0.9706], ["Nd", 0.8531, 0.8957, 0.8382], ["O", 0.7363, 0.2036, 0.5053], ["O", 0.5231, 0.2431, 0.948], ["O", 0.3844, 0.1065, 0.7411], ["Be", 0.2436, 0.5439, 0.7032], ["Nd", 0.0773, 0.7274, 0.6595], ["O", 0.7249, 0.2297, 0.8741], ["Be", 0.6394, 0.4437, 0.5884], ["O", 0.4022, 0.8432, 0.7474], ["Nd", 0.8379, 0.0471, 0.5314], ["Nd", 0.2474, 0.518, 0.8806], ["Nd", 0.1745, 0.2554, 0.6551], ["O", 0.1369, 0.9819, 0.5468], ["Nd", 0.2808, 0.5535, 0.5992], ["Be", 0.7976, 0.0825, 0.7674], ["O", 0.3182, 0.1519, 0.8708], ["Be", 0.7885, 0.7828, 0.5368], ["O", 0.3779, 0.5457, 0.8247], ["O", 0.1867, 0.5637, 0.6615], ["O", 0.7278, 0.4755, 0.6288], ["O", 0.586, 0.615, 0.4823], ["Nd", 0.4562, 0.7265, 0.6893], ["Be", 0.9042, 0.9161, 0.6049], ["Be", 0.0553, 0.5309, 0.9353], ["O", 0.5379, 0.7375, 0.8476], ["O", 0.4413, 0.9137, 0.6461], ["O", 0.3601, 0.6818, 0.895], ["O", 0.3685, 0.3049, 0.6932], ["O", 0.3298, 0.8696, 0.4808], ["Be", 0.1334, 0.9802, 0.6015], ["O", 0.9815, 0.641, 0.9391], ["O", 0.7798, 0.183, 0.6731], ["Be", 0.9769, 0.6029, 0.5906], ["O", 0.5242, 0.5048, 0.6106], ["Be", 0.6808, 0.211, 0.7056], ["Be", 0.5864, 0.9233, 0.537], ["O", 0.0699, 0.1827, 0.802], ["O", 0.501, 0.1453, 0.8231], ["Nd", 0.6667, 0.256, 0.8092]]}, "definitions": "The barrier for holes is the channel's valence edge less the insulator's, and that for electrons is the insulator's conduction edge less the channel's. By our own rule, the glass's valence edge passes over one filled level for every 20 anions, which in oxides usually puts it 0.2 to 0.7 eV under the highest, and with nitrogen can put it further. Its conduction edge passes over up to as many empty levels that are spread over fewer than ten atoms.", "run_times": ["r²SCAN and HSE06 on the channel's crystal in our DFT code (8 atoms): 28 s on 16 vCPUs (AMD EPYC).", "melt, quench and vibrations of the glass with PET-MAD, 6 runs (121 atoms): 1,303 to 3,117 s each on 4 vCPUs (AMD EPYC, Intel Xeon).", "r²SCAN relaxation of the glass in our DFT code, 6 runs (121 atoms): 171 to 820 s each on 16 vCPUs (AMD EPYC, Intel Xeon).", "levels of the glass in our DFT code, once with HSE06 and twice with dielectric-dependent PBE0, 6 runs (121 atoms): 179 to 429 s each on 16 vCPUs (AMD EPYC, Intel Xeon).", "melt and quench of the insulator on the channel with PET-MAD, 10 runs (265 atoms): 615 to 1,478 s each on 16 vCPUs (AMD EPYC, Intel Xeon).", "r²SCAN relaxation of the stack in our DFT code, 10 runs (265 atoms): 274 to 364 s each on 16 vCPUs (AMD EPYC, Intel Xeon)."]}